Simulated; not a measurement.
{"material": "amorphous SiO₂/largely crystalline HfO₂ with an oxide layer of 75% Al and 25% Ba", "family": "dipole layers between amorphous silica and largely crystalline hafnia", "design": {"dopant": "Ba", "codopant": "Al", "share": 75}, "added_cations_1e14_per_cm2": {"Al": 5.44, "Ba": 1.81}, "method": "Learned potentials made this structure. NEP89 quenched the two films, and PET-MAD relaxed them, and then, with every mass set to 25 u, melted the middle of the stack at 5000 K, held it at 3200 K for 4.5 ps, cooled it to 1400 K in 9 ps and then to 100 K, and relaxed it. r²SCAN at 500 eV (PAW, Γ point, dipole correction) then relaxed it for up to 12 steps, towards 0.12 eV/Å. Atoms tagged 0 stayed where the potentials put them, and those tagged 2 moved as one body. The undoped stacks' and crystalline oxides' values were calculated beforehand in the DFT code, with the same PAW files. A threshold shift is the vacuum step of a blank, which is the same stack with a layer of HfO₂, less this stack's.", "check_against_measurements": "This method missed its check: for six elements, differences between mean shifts were 0.32 V off, where 0.25 was allowed and predicting no change gives 0.44. That supports a large change's direction, and not its size. The other quantities are unchecked. Measured with Al alone, in other stacks: +40 mV for each 10¹⁴/cm² (Suarez-Segovia et al., IEEE Electron Device Letters), and +0.12 V for 0.56 nm of its oxide (Zheng et al., IEEE Transactions on Electron Devices, 2022). No measured shift was compared for Ba.", "limits": "There is no silicon channel, gate metal or fixed charge, and the layer was put at the interface by hand. The potentials have no explicit long-range electrostatics. PET-MAD's energies favour large dipoles more than r²SCAN's do, so it probably exaggerates differences between layers. The slab's free faces can set its gap. The melt's height is fixed by an assumed volume for each oxide, which the added thickness mostly repeats.", "note": "This is one small glass. Its step scatters from glass to glass by 0.6 to 1.2 V, depending on the layer, so only the mean of many is a prediction. A state's shares are as the DFT code divides it among the atoms, and another division would give other shares.", "zero_of_the_shifts": "The blank only adds HfO₂ to HfO₂, which should shift nothing, yet its vacuum step lies 0.26 ± 0.05 V from that of the stack with no layer, for an unknown cause. So the zero of these shifts is unsure by about that much, and those from the blank were mostly more negative than the measured ones.", "threshold_shift_of_all_cells_V": {"mean": -0.43, "standard_error": 0.08, "cells": 127, "mean_from_the_stack_with_no_layer": -0.165}, "r2SCAN": {"vacuum_step_hafnia_less_silica_eV": -0.548, "slab_gap_eV": 4.291, "highest_filled_state_shares": {"Si": 0.0, "O": 0.95, "Hf": 0.04, "Ba": 0.0, "Al": 0.02}, "lowest_empty_state_shares": {"Si": 0.06, "O": 0.56, "Hf": 0.27, "Ba": 0.09, "Al": 0.02}, "threshold_shift_V": -0.925, "largest_force_left_eV_per_angstrom": 0.851, "dopants": {"Al": {"effective_coordination_number": 4.21, "oxygen_bond_angstrom": 1.8, "share_of_its_oxygens_on_Si": 0.18, "share_of_its_oxygens_on_Hf": 0.77}, "Ba": {"effective_coordination_number": 5.51, "oxygen_bond_angstrom": 2.738, "share_of_its_oxygens_on_Si": 0.58, "share_of_its_oxygens_on_Hf": 0.5}}, "Si_O_Si_bridges": 45, "oxygens_on_one_Si": 6, "O_O_bonds": 0}, "structure_from_the_learned_potentials": {"cell_angstrom": [10.5, 10.5, 29.0], "elements": "Si Si O O O O O Si O O Si O O O Si O O O Si O O Si Si O O O O Si O O O O Si O Si O Si O Si O O O O O Si O Si Si Si O O Si Si O O O O O O Si O O O O O Si O Si Si O Si O O O O Hf O Hf Hf Hf O O O O O O Hf Hf Hf O O O Hf Hf Hf O O O O O Hf O O O O Hf Hf O O Hf O Hf O O O Hf Hf O O O Hf Hf O O Hf O Hf Hf O Hf O Hf O O O O O O O O O O O O O O O Ba O O Al O O O Al Ba O Al O O Al Al Al", "tags": "0001110101000000110010010001101100011110110111111000000001011011000101102221221221121121121221121121222211112222121212121211112221221111111122221111111111111111111", "positions_angstrom": [[7.484, 8.54, 6.364], [7.099, 0.85, 6.353], [1.597, 6.34, 6.022], [5.187, 6.484, 14.196], [5.286, 4.746, 12.341], [8.031, 0.689, 11.669], [4.735, 9.194, 9.031], [2.794, 8.774, 12.03], [6.748, 2.186, 5.486], [0.12, 0.797, 11.262], [2.865, 2.581, 6.489], [6.34, 3.605, 7.597], [8.898, 7.745, 6.411], [1.711, 3.65, 6.052], [1.023, 4.974, 6.663], [5.766, 0.5, 7.252], [2.928, 5.62, 12.884], [8.28, 5.364, 12.438], [5.43, 6.338, 6.128], [4.28, 2.982, 5.849], [6.291, 2.606, 11.089], [6.027, 9.98, 8.503], [9.657, 0.68, 8.183], [9.742, 3.184, 11.535], [5.428, 6.012, 7.743], [2.886, 7.628, 7.979], [1.308, 4.886, 8.265], [4.338, 5.222, 13.638], [1.678, 6.187, 10.515], [9.919, 5.189, 6.472], [6.579, 0.36, 9.694], [0.356, 5.363, 12.65], [6.574, 5.019, 8.38], [10.076, 2.051, 8.977], [5.82, 3.424, 6.056], [1.583, 2.928, 10.346], [6.542, 1.015, 11.16], [3.657, 2.151, 13.039], [1.643, 6.225, 12.156], [6.456, 7.503, 5.698], [3.586, 1.306, 10.45], [9.806, 5.287, 10.191], [7.07, 8.876, 7.912], [4.148, 8.238, 12.701], [5.464, 3.97, 10.946], [6.388, 4.96, 9.986], [9.565, 4.8, 11.735], [3.804, 0.934, 12.048], [9.315, 10.321, 11.1], [3.097, 2.569, 8.089], [2.08, 8.963, 5.893], [1.762, 10.338, 6.723], [2.645, 7.499, 6.374], [8.332, 1.097, 7.373], [2.472, 10.2, 8.167], [7.482, 9.965, 5.552], [10.321, 6.966, 8.422], [2.681, 8.71, 10.407], [4.007, 6.961, 5.685], [0.581, 5.85, 9.373], [2.692, 10.324, 12.454], [2.395, 1.121, 5.968], [9.32, 10.116, 9.437], [4.064, 3.829, 10.16], [0.201, 0.15, 7.052], [9.241, 6.435, 7.301], [7.943, 5.784, 7.992], [0.122, 2.257, 10.531], [3.154, 8.936, 8.901], [9.256, 9.02, 12.095], [3.048, 2.647, 9.709], [5.884, 4.93, 5.4], [5.673, 4.205, 21.583], [5.675, 7.706, 21.577], [8.201, 0.712, 21.778], [0.377, 7.601, 19.472], [8.198, 7.71, 21.775], [4.417, 0.706, 23.161], [5.333, 0.554, 19.424], [9.666, 4.208, 23.173], [2.947, 7.702, 21.768], [3.851, 7.209, 18.714], [1.819, 2.411, 15.354], [0.426, 0.718, 21.579], [9.15, 4.9, 17.904], [1.344, 9.462, 19.73], [4.418, 4.204, 23.166], [8.094, 2.269, 17.914], [3.079, 9.205, 18.222], [5.706, 2.458, 23.541], [5.079, 9.415, 17.682], [0.422, 4.206, 21.59], [9.667, 7.709, 23.162], [5.728, 3.99, 19.37], [0.038, 4.375, 19.411], [3.267, 2.452, 23.595], [9.324, 7.94, 18.323], [9.536, 2.603, 19.412], [0.458, 9.46, 23.524], [1.497, 4.407, 17.927], [1.835, 9.456, 22.056], [0.424, 7.704, 21.579], [2.951, 0.709, 21.77], [3.268, 9.454, 23.582], [1.634, 5.947, 19.945], [9.693, 8.894, 14.172], [2.853, 2.664, 18.415], [0.242, 10.423, 14.377], [8.517, 5.964, 23.594], [9.67, 0.71, 23.164], [5.677, 0.716, 21.581], [1.831, 2.456, 22.069], [1.544, 7.826, 12.539], [5.706, 9.457, 23.528], [1.563, 7.244, 17.75], [7.083, 5.958, 22.066], [0.21, 0.904, 19.471], [8.198, 4.209, 21.786], [4.423, 2.429, 19.701], [3.268, 5.959, 23.592], [5.604, 7.852, 19.424], [7.085, 9.46, 22.065], [1.611, 2.587, 20.002], [6.739, 5.893, 19.842], [7.912, 9.285, 17.602], [6.905, 2.266, 19.869], [4.415, 7.703, 23.156], [1.83, 5.953, 22.068], [8.519, 9.459, 23.593], [0.603, 1.034, 16.004], [0.457, 5.96, 23.54], [7.082, 2.46, 22.071], [3.494, 0.698, 18.342], [9.539, 6.086, 19.998], [6.856, 9.501, 19.809], [6.745, 0.684, 17.429], [9.168, 0.196, 18.445], [3.167, 7.94, 15.638], [8.493, 9.238, 15.716], [4.214, 9.416, 20.011], [8.519, 2.458, 23.6], [5.706, 5.957, 23.533], [0.458, 2.456, 23.543], [2.947, 4.205, 21.784], [5.356, 0.347, 12.038], [1.165, 1.528, 17.886], [9.43, 2.17, 16.357], [6.654, 7.142, 11.94], [1.509, 9.718, 16.799], [4.423, 1.474, 15.864], [2.686, 5.836, 18.448], [6.723, 3.664, 17.717], [3.94, 4.535, 18.476], [5.554, 9.387, 14.996], [4.494, 8.105, 14.515], [0.028, 4.636, 15.606], [0.232, 7.485, 15.094], [1.527, 8.074, 16.105], [4.014, 4.156, 14.765], [6.989, 7.454, 17.943], [8.258, 6.302, 18.674], [5.358, 0.074, 16.235], [3.53, 2.472, 14.76]]}, "structure_after_r2SCAN": {"cell_angstrom": [10.5, 10.5, 29.0], "elements": "Si Si O O O O O Si O O Si O O O Si O O O Si O O Si Si O O O O Si O O O O Si O Si O Si O Si O O O O O Si O Si Si Si O O Si Si O O O O O O Si O O O O O Si O Si Si O Si O O O O Hf O Hf Hf Hf O O O O O O Hf Hf Hf O O O Hf Hf Hf O O O O O Hf O O O O Hf Hf O O Hf O Hf O O O Hf Hf O O O Hf Hf O O Hf O Hf Hf O Hf O Hf O O O O O O O O O O O O O O O Ba O O Al O O O Al Ba O Al O O Al Al Al", "tags": "0001110101000000110010010001101100011110110111111000000001011011000101102221221221121121121221121121222211112222121212121211112221221111111122221111111111111111111", "positions_angstrom": [[7.484, 8.54, 6.364], [7.099, 0.85, 6.353], [1.597, 6.34, 6.022], [5.37, 6.544, 14.037], [5.491, 4.702, 12.324], [8.156, 0.549, 11.652], [4.735, 9.194, 9.031], [2.869, 8.812, 11.969], [6.748, 2.186, 5.486], [0.201, 0.704, 11.18], [2.865, 2.581, 6.489], [6.34, 3.605, 7.597], [8.898, 7.745, 6.411], [1.711, 3.65, 6.052], [1.023, 4.974, 6.663], [5.766, 0.5, 7.252], [3.153, 5.683, 12.645], [8.5, 5.429, 12.441], [5.43, 6.338, 6.128], [4.28, 2.982, 5.849], [6.435, 2.536, 11.07], [6.027, 9.98, 8.503], [9.657, 0.68, 8.183], [9.82, 3.127, 11.523], [5.428, 6.012, 7.743], [2.886, 7.628, 7.979], [1.308, 4.886, 8.265], [4.495, 5.286, 13.516], [1.752, 6.252, 10.396], [9.919, 5.189, 6.472], [6.687, 0.33, 9.652], [0.582, 5.253, 12.496], [6.574, 5.019, 8.38], [10.076, 2.051, 8.977], [5.82, 3.424, 6.056], [1.666, 2.841, 10.356], [6.692, 0.945, 11.133], [4.02, 2.204, 12.793], [1.798, 6.211, 12.019], [6.456, 7.503, 5.698], [3.699, 1.207, 10.338], [9.866, 5.236, 10.153], [7.07, 8.876, 7.912], [4.216, 8.223, 12.559], [5.576, 3.884, 10.945], [6.458, 4.91, 9.981], [9.7, 4.75, 11.693], [3.984, 0.881, 11.934], [9.413, 10.206, 11.005], [3.097, 2.569, 8.089], [2.08, 8.963, 5.893], [1.762, 10.338, 6.723], [2.645, 7.499, 6.374], [8.332, 1.097, 7.373], [2.472, 10.2, 8.167], [7.482, 9.965, 5.552], [10.321, 6.966, 8.422], [2.626, 8.764, 10.379], [4.007, 6.961, 5.685], [0.601, 5.862, 9.339], [2.828, 10.351, 12.432], [2.395, 1.121, 5.968], [9.358, 10.062, 9.355], [4.164, 3.75, 10.171], [0.201, 0.15, 7.052], [9.241, 6.435, 7.301], [7.943, 5.784, 7.992], [0.19, 2.191, 10.511], [3.154, 8.936, 8.901], [9.374, 8.786, 11.787], [3.129, 2.588, 9.702], [5.884, 4.93, 5.4], [6.251, 3.648, 21.003], [6.253, 7.149, 20.997], [8.778, 0.155, 21.198], [0.849, 7.069, 18.929], [8.776, 7.153, 21.194], [4.994, 0.148, 22.581], [5.956, -0.041, 18.905], [10.244, 3.651, 22.592], [3.524, 7.145, 21.188], [4.371, 6.654, 18.083], [1.954, 2.069, 14.667], [1.004, 0.161, 20.999], [9.593, 4.201, 17.446], [1.991, 8.894, 19.178], [4.996, 3.646, 22.586], [8.597, 1.885, 17.454], [3.643, 8.581, 17.652], [6.284, 1.9, 22.96], [5.924, 8.742, 17.204], [1.0, 3.649, 21.01], [10.244, 7.152, 22.581], [6.214, 3.458, 18.848], [0.626, 3.773, 18.892], [3.845, 1.894, 23.015], [9.774, 7.478, 17.829], [10.142, 2.006, 18.882], [1.036, 8.903, 22.944], [2.026, 3.872, 17.356], [2.413, 8.899, 21.476], [1.002, 7.147, 20.999], [3.528, 0.152, 21.19], [3.846, 8.896, 23.002], [2.168, 5.402, 19.392], [9.996, 8.34, 13.768], [3.461, 2.161, 17.762], [0.501, 9.89, 13.98], [9.095, 5.406, 23.014], [10.248, 0.152, 22.584], [6.255, 0.159, 21.001], [2.409, 1.899, 21.489], [1.639, 7.804, 12.47], [6.284, 8.9, 22.948], [1.992, 6.67, 17.256], [7.66, 5.401, 21.486], [0.804, 0.302, 18.785], [8.776, 3.652, 21.206], [4.967, 1.788, 19.052], [3.846, 5.401, 23.012], [6.148, 7.272, 18.813], [7.663, 8.903, 21.484], [2.198, 1.964, 19.409], [7.284, 5.33, 19.296], [8.236, 8.777, 17.089], [7.484, 1.81, 19.346], [4.993, 7.146, 22.576], [2.408, 5.396, 21.488], [9.097, 8.902, 23.012], [0.88, 0.631, 15.49], [1.035, 5.403, 22.96], [7.66, 1.902, 21.491], [4.261, 0.024, 17.446], [10.092, 5.509, 19.408], [7.455, 8.93, 19.292], [7.063, 0.379, 17.017], [9.618, -0.24, 17.754], [3.457, 7.913, 15.546], [8.654, 8.649, 15.148], [4.74, 8.866, 19.404], [9.097, 1.901, 23.02], [6.284, 5.4, 22.953], [1.036, 1.898, 22.963], [3.525, 3.648, 21.203], [5.487, 0.222, 11.928], [1.764, 1.11, 17.252], [9.788, 1.769, 15.801], [6.806, 7.14, 11.833], [1.609, 9.304, 16.546], [4.581, 1.799, 15.797], [3.171, 5.291, 17.89], [7.161, 3.22, 17.185], [4.424, 4.025, 18.05], [5.435, 9.65, 14.698], [4.671, 8.179, 14.327], [0.384, 4.206, 15.16], [0.558, 6.994, 14.792], [1.726, 7.723, 15.825], [3.976, 4.251, 14.609], [7.539, 6.805, 17.367], [8.77, 5.714, 18.147], [5.476, 0.158, 16.057], [3.682, 2.517, 14.465]]}, "run_times": ["melt and quench of 2 cells with the learned potential PET-MAD, 64 runs (163 atoms): 2,420 to 5,878 s each on 4 vCPUs (AMD EPYC, Intel Xeon).", "r²SCAN relaxation, 127 runs (163 atoms): 106 to 1,000 s each on 16 vCPUs (AMD EPYC, Intel Xeon).", "HSE06 single point, 4 runs (163 atoms): 404 to 1,352 s each on 16 vCPUs (AMD EPYC, Intel Xeon)."]}